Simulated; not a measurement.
{"formula": "Co3InSnS2", "space_group": "R-3m", "property": "point defect", "of": {"defect": "O on S's site"}, "method": {"name": "DD-RSH-CAM supercell at one k-point, with the atoms held where r²SCAN left them after a search in PBEsol, and corrected for its size", "program": "VASP 6.6.1, with our DFT code for the band gap and the permittivities, and pydefect 0.10.1 for the correction"}, "notes": ["Charges from +2 to −2 were calculated, in a supercell of 56 atoms whose images lie 10.5 Å apart. There, at one mean-value k-point, away from Γ, VASP relaxed 14 defect structures with PBEsol, and then, with r²SCAN, the best at each charge that the defect held. A relaxation stops, often at its first step in the second functional, once it is predicted to gain under 4 meV more in the first or 8 meV in the second, and that gain is counted. One that runs out of steps may have up to 50 meV left. The size correction (after Kumagai and Oba) uses a static permittivity of 51 to 52 by axis.", "An electron that might trap itself beside it wasn't sought.", "The remaining notes are on the crystal's structure and ground state.", "r²SCAN puts the magnetic metals Cr, Fe and Co too low in energy beside many of their compounds, so this crystal's energy above the hull may be too high."], "caution": "Some of these results are doubtful; see the notes after them.", "structure": {"cell": {"a": 5.252, "c": 13.528}, "sites": [["Co", "9d", 0.5, 0, 0.5], ["In", "3a", 0, 0, 0], ["Sn", "3b", 0, 0, 0.5], ["S", "6c", 0, 0, 0.279]], "relaxed_in": "r²SCAN", "starting_structure": "a calculated one from the Materials Project"}, "values": {"stable_charges": null, "transition_levels": null}, "ground_state": {"method": "r²SCAN", "program": "our DFT code", "energy_above_hull_meV_per_atom": 34, "magnetic_order": "none"}, "notes_on_the_results": {"notes": ["VASP then ran DD-RSH-CAM on two of the defect's structures and on the perfect cell, with the atoms held. Those are the states that were stable in r²SCAN or might become so, and the hybrid hasn't tested any other charge. The valence-band top is the perfect cell's highest level, moved by r²SCAN's step from its k-point to the true top, and the gap of 0.3 eV is DD-RSH-CAM's by our DFT code. These values leave out spin–orbit coupling, which hardly changes the ground state's gap. DD-RSH-CAM's share of exact exchange falls from 100% at short range to 3% at long range, which is the inverse of the crystal's electronic permittivity, and is half way between at 0.3 Å. Where a band edge is made of d levels whose shell isn't full, DD-RSH-CAM's gap can be far too wide: by 1 to 3 eV in the monoxides from MnO to NiO (Liu et al., 2020, J. Phys.: Condens. Matter 32, 015502). In our tests it is 0.7 eV too wide in TiO₂, whose shell is empty, and in LiCoO₂, whose cobalt has no moment, it is 6.5 eV where HSE06 gives 4.2.", "Its levels in DD-RSH-CAM aren't settled, since not every run finished soundly.", "Counting from the valence-band top, the study from r²SCAN's energies, in HSE06's gap of 0.7 eV, has (+1/0) at 0.29 eV. That puts (+1/0) 0.43 eV below HSE06's conduction-band bottom.", "These further numbers aren't settled. DD-RSH-CAM has only a state at a charge of 0, and so no level.", "The remaining notes are on the crystal's structure and ground state.", "In r²SCAN, a gap as narrow as this crystal's is often half the real one, or less."], "on_the_method": {"known_error": "This sort of defect wasn't checked systematically, but donors' levels deeper than 0.1 eV were 0.4 eV from measured ones on average, and anion vacancies' 0.2 eV."}}, "run_times": {"this_property": ["Our DFT code, r²SCAN DFPT permittivity and Born charges with their ground state (7 atoms, 7×7×7 k-mesh, further k-points of its own for the field's response): 19 s on 16 vCPUs (AMD EPYC).", "Our DFT code, RPA@r²SCAN dielectric matrix at one q-point with its ground state (7 atoms, 4 k-points, 967 empty bands, 150 eV screening cutoff): 8 s on 16 vCPUs (AMD EPYC).", "Our DFT code, DD-RSH-CAM single point, 2 runs (7 atoms, 5×5×5 k-mesh): 32 to 34 s each on 16 vCPUs (AMD EPYC).", "Our DFT code, DD-RSH-CAM's screened stand-in single point with band energies, 2 runs (7 atoms, 5×5×5 k-mesh): 57 s (bands at 3 k-points) and 73 s (bands at 5 k-points) on 16 vCPUs (AMD EPYC).", "Our DFT code, r²SCAN single point (7 atoms, 108 k-points): 7 s on 4 vCPUs (AMD EPYC).", "Our DFT code, HSE06 single point with band energies, 2 runs (7 atoms, 5×5×5 k-mesh): 35 s (bands at 3 k-points) and 49 s (bands at 5 k-points) on 16 vCPUs (AMD EPYC).", "Our DFT code, HSE06 single point (7 atoms, 5×5×5 k-mesh): 21 s on 16 vCPUs (AMD EPYC).", "Our DFT code, r²SCAN single point with band energies (7 atoms, 6×6×6 k-mesh, bands at 4 k-points): 7 s on 4 vCPUs (AMD EPYC).", "Our DFT code, r²SCAN DFPT Γ-point phonons, permittivity and Born charges with their ground state (7 atoms, 7×7×7 k-mesh, further k-points of its own for the field's response): 45 s on 16 vCPUs (AMD EPYC).", "pydefect, finite-size charge corrections, 14 runs: 2 to 5 s each on 4 vCPUs (Intel Xeon), summing to 36 s.", "Its runs, timed or not, include those on the perfect crystal, and the semilocal search for the defect's structures."]}}